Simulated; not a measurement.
{"formula": "Bi3SbS6", "space_group": "P2_1/m", "property": "surface energy and band edges", "of": {"face": "(0 0 1)", "terminations": ["S, with Bi at 0.55 Å beneath it as cut", "S, with Bi at 0.80 Å beneath it as cut"]}, "method": {"name": "r²SCAN+rVV10 on a slab, with HSE06 for the band edges that are marked so", "program": "dft", "known_error": "In our tests on ten faces, ionisation energies were on average 0.4 eV off in HSE06 and 0.8 in r²SCAN, and up to 1.1 and 1.7 too low (MgO), and seven faces' affinities 0.3 and 0.4 eV off on average, and up to 0.9 and 1.2; the surface energy is untested."}, "notes": ["Layers, chains or molecules can stay where the learned potential left them, with forces under the limit, so the outer atoms' moves are unsure.", "The slab's two sides differ, so its energy and stress are their means, and any pair of numbers is in the order of the terminations.", "The slab is bare and stoichiometric. A learned potential (PET-OMat) chose its cut and starting positions, from which r²SCAN+rVV10 relaxed it, with its middle held. A reconstruction may have been missed.", "The remaining notes are on the crystal's structure and ground state.", "Without spin–orbit coupling, the gap in r²SCAN+rVV10 of a compound of Pb, Bi or Po can be far wider than the real one, as it is in PbTe and Bi₂Te₃.", "With spin–orbit coupling a gap in r²SCAN+rVV10 is usually too narrow, so it needn't be nearer the real one than the gap without."], "values": {"mean_surface_energy_J_per_m2": 0.32, "ionisation_energy_eV": [5.52, 5.53], "electron_affinity_eV": [4.32, 4.34], "ionisation_energy_hse06_eV": [5.73, 5.75], "electron_affinity_hse06_eV": [4.19, 4.21], "mean_tensile_surface_stress_averaged_over_directions_N_per_m": 0.2, "outer_atoms_move_out_from_slab_middle_A": [{"S": 0.0}, {"S": -0.01}]}, "structure": {"cell": {"a": 11.704, "b": 3.963, "c": 11.736, "beta": 107.53}, "sites": [["Bi", "2e", 0.0379, 0.25, 0.335], ["Bi", "2e", 0.4245, 0.25, 0.8485], ["Bi", "2e", 0.6555, 0.25, 0.571], ["Sb", "2e", 0.8138, 0.25, 0.0152], ["S", "2e", 0.0436, 0.25, 0.8898], ["S", "2e", 0.2293, 0.25, 0.2636], ["S", "2e", 0.3933, 0.25, 0.0678], ["S", "2e", 0.4298, 0.25, 0.6042], ["S", "2e", 0.7494, 0.25, 0.2005], ["S", "2e", 0.8746, 0.25, 0.5114]], "relaxed_in": "r²SCAN+rVV10", "starting_structure": "a calculated one from the Alexandria database", "slab": {"atoms": 40, "thickness_A": 22.4, "surface_cell": {"a": 3.96, "b": 11.7, "gamma": 90.0}}}, "ground_state": {"method": "r²SCAN+rVV10", "program": "dft", "energy_above_hull_meV_per_atom": 32, "magnetic_order": "none"}, "notes_on_the_results": {"notes": ["The cut breaks 2.2 Bi–S (2.89 Å) bonds per nm², besides 6.5 Bi–S (3.21 to 3.27 Å) contacts, for the two new faces together.", "The values leave out spin–orbit coupling, which takes the crystal's gap from 1.20 to 0.90 eV, and can move both band edges."]}, "run_times": {"this_property": ["The learned potential PET-OMat, first guess at the structure, which DFT may not use (20 atoms): 9 s on 4 vCPUs (Intel Xeon).", "The learned potential PET-OMat, screening and relaxations of candidate slabs, 3 runs (at most 128 atoms): from 45 s (1 face) to 8.3 min (13 faces) on 16 vCPUs, summing to 10 min.", "r²SCAN+rVV10 relaxation in a fixed cell (40 atoms, 5 k-points, cell with vacuum, 6 steps): 46 s on 4 vCPUs (AMD EPYC 9R45).", "r²SCAN+rVV10 relaxation in a fixed cell, 5 runs (cell with vacuum): from 35 s (40 atoms, 10 k-points, 6 steps) to 69 s (60 atoms, 6 k-points, 8 steps) on 16 vCPUs (AMD EPYC), summing to 4.5 min.", "r²SCAN+rVV10 single point, 6 runs: from 12 s (20 atoms, 36 k-points) to 74 s (40 atoms, 16 k-points, cell with vacuum) on 4 vCPUs, summing to 3.8 min.", "r²SCAN+rVV10 single point, 7 runs (cell with vacuum): from 14 s (40 atoms, 4 k-points) to 56 s (60 atoms, 16 k-points) on 16 vCPUs (AMD EPYC), summing to 3.4 min.", "r²SCAN+rVV10 single point with band energies, 4 runs: from 7 s (20 atoms, 36 k-points, bands at 1 k-point) to 83 s (60 atoms, 16 k-points, bands at 15 k-points, cell with vacuum) on 16 vCPUs (AMD EPYC), summing to 3.8 min.", "r²SCAN+rVV10 single point with band energies (20 atoms, 18 k-points, bands at 1 k-point): 15 s on 4 vCPUs (AMD EPYC).", "HSE06 single point with band energies (20 atoms, 36 k-points, bands at 8 k-points): 38 s on 32 vCPUs (AMD EPYC).", "HSE06 single point, 3 runs (cell with vacuum): from 6.0 min (20 atoms, 8 k-points) to 21 min (40 atoms, 5 k-points) on 16 vCPUs (AMD EPYC), summing to 41 min.", "Together these used 17 vCPU-hours.", "These runs were for 3 cuts of its faces together."]}}